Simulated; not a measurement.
{"step": "CHCH2OH* → CCH2OH* + H*", "face": "Ir(111)", "about": "Part of a network of reactions for the thermal atomic layer deposition of Ir on itself. The slab was cut from the crystal at rev-vdW-DF2's lattice (a = 3.859 Å), and is 11.1 Å thick, with its lowest 67% of atoms held. In rev-vdW-DF2's tests of this slab with Cl, CO and an adatom, a finer k-mesh than the energies' moved an energy of adsorption by up to 0.02 eV (1.0%), a wider cell (where the site was the same) by 0.05 eV (2.3%), and more held layers by 0.06 eV (2.9%), where the percentages are of those energies' mean size.", "method": "Plane-wave PAW DFT in our DFT code. rev-vdW-DF2 made the structures and vibrations, from starts that learned potentials proposed, and r²SCAN+rVV10, optB88-vdW and RPBE are single points on those structures. optB88-vdW is close kin to rev-vdW-DF2, so their agreement shows little, and RPBE has no dispersion, so it binds large fragments too weakly. A star marks what is adsorbed. Each fragment is alone in its cell on a clean face, where a film that grows is crowded and rough. Energies are electronic, with no zero-point energy unless they say so. The slab is Ir96, with its lowest 64 atoms held, in a cell of 1.03 nm² by 27.5 Å, with a dipole correction. Its k-mesh is 2×2 shifted for structures and 3×3 shifted for energies, which are extrapolated from a Gaussian smearing of 0.2 eV. Each energy had a search for lower electronic states. rev-vdW-DF2's also tested for a magnet, and the other methods have spin only where it found one. Wavenumbers are with the slab held still, so by the reduced mass the stretch of a bond to one of its atoms is too low, by up to about half where that atom is much the lighter. Reactants and products are each at their lowest found, and apart, from runs that aren't among those timed here. Atoms count as bonded within 1.22 times the sum of their covalent radii plus 0.1 Å, and hollows of different stacking aren't told apart.", "search": "The learned potential PET-MAD began 18 scans and 40 guesses with the bonds half made, and refined the lowest, which it also tried at 24 other places. Another learned potential climbed from 32 copies of the lowest tops. DFT tried 3 of the lowest paths, and a lower one may exist. Moves between sites and conformers are taken to be faster than the step. One calculator jumped between all these structures, which is the likely cause of any warning on its trajectory's energy.", "known_errors": ["Against 15 barriers of small molecules on Ru, Rh, Ir and NiAl, derived from measurements (three are those of functionals that match molecular beams, one of them RPBE), the mean absolute error was 0.41 eV (46% of the mean size) in rev-vdW-DF2, 0.50 (55%) in r²SCAN+rVV10, 0.35 (39%) in optB88-vdW and 0.16 (18%) in RPBE. On average rev-vdW-DF2 put the 7 from the gas 0.56 eV (77%) too low, the 5 splittings on the surface 0.29 eV (31%) too low and the 3 recombinations 0.28 eV (22%) too high. In rev-vdW-DF2, 29 differences between them of over 0.2 eV (0.87 on average) were 58% off, and 86% had the right sign. So rev-vdW-DF2 missed our pass mark (0.2 eV and 25%, with differences under 50% off and 85% right in sign). RPBE met it. Trends between faces are barely tested. No measured case had a halogen, a precursor or a large ligand, or was on Mo or a silicide.", "A random 162 steps were searched again on PET-MAD alone, about three times as hard and from another seed. In rev-vdW-DF2 its top was over 0.1 eV lower (about 14% of a typical barrier) in 24, and that much higher in 11. Only 10 of the lower ones were converged saddles that lead to the products, and those were at most 0.5 eV lower.", "As a test of the program alone, VASP made r²SCAN+rVV10 single points on the same structures for 1099 steps of smaller fragments without spin. Its barriers differed from our DFT code's by a mean 0.004 eV (0.6% of their mean size), and by at most 0.03."], "outcome": "The top is a saddle that was converged on DFT's forces, with a negative curvature along its mode. DFT relaxations from its two sides gave the structures before and after it. Those could stop at 0.05 eV/Å, so either may be a shelf and no true minimum.", "top_above_the_reactants_eV": {"rev-vdW-DF2": 0.35, "r²SCAN+rVV10": 0.36, "optB88-vdW": 0.4, "RPBE": 0.28, "range": "0.12 eV, 35% of their mean size (0.05 eV without RPBE)"}, "reaction_energy_eV": {"rev-vdW-DF2": -0.43, "r²SCAN+rVV10": -0.45, "optB88-vdW": -0.39, "RPBE": -0.6, "range": "0.21 eV, 45% of their mean size (0.06 eV without RPBE)", "signs": "agree"}, "rates": {"about": "By transition-state theory, at kT/h over the highest in free energy of the top and the two sides, with no tunnelling, diffusion or count of equivalent paths. Where two fragments meet, a constant is per site, and is to be multiplied by both coverages. The adsorbate's atoms vibrate harmonically on a rigid slab, with imaginary modes and those under 50 cm⁻¹ raised to that, which understates the entropy of what is loosely bound.", "°C": [200, 300, 400], "forward": {"rev-vdW-DF2_zero_point_change_to_the_top_eV": -0.08, "rev-vdW-DF2_prefactor_over_the_top_at_300_°C_per_s": "5.3e+12", "log10_rate_constant_per_s": {"rev-vdW-DF2": [9.9, 10.4, 10.8], "r²SCAN+rVV10": [9.8, 10.3, 10.7], "optB88-vdW": [9.3, 9.9, 10.4], "RPBE": [10.6, 11.0, 11.3], "range": [1.3, 1.1, 0.9], "range_without_RPBE": [0.6, 0.5, 0.4]}}, "backward": {"rev-vdW-DF2_zero_point_change_to_the_top_eV": 0.05, "rev-vdW-DF2_prefactor_over_the_top_at_300_°C_per_s": "5.8e+11", "log10_rate_constant_per_s": {"rev-vdW-DF2": [3.0, 4.5, 5.6], "r²SCAN+rVV10": [2.8, 4.3, 5.4], "optB88-vdW": [2.8, 4.3, 5.4], "RPBE": [2.0, 3.6, 4.8], "range": [1.0, 0.9, 0.8], "range_without_RPBE": [0.2, 0.2, 0.2]}}}, "in_rev-vdW-DF2": {"apart": {"CHCH2OH*": "C to 2 Ir; O to 1 Ir", "CCH2OH*": "C to 3 Ir", "H*": "H to 1 Ir"}, "along_the_path": {"before": {"eV_against_the_top_on_the_structures_mesh": -0.31, "parting_C1–H2_Å": 1.11, "bonded": "C to 2 Ir; O to 1 Ir"}, "top": {"eV_against_the_top_on_the_structures_mesh": 0.0, "parting_C1–H2_Å": 1.23, "bonded": "C to 3 Ir; H to 1 Ir"}, "after": {"eV_against_the_top_on_the_structures_mesh": -0.72, "parting_C1–H2_Å": 2.37, "bonded": "C to 3 Ir; H to 1 Ir"}}, "at_the_top": {"bonds_to_the_slab_Å": {"C1–Ir(s)": [2.05, 2.05, 2.32], "H2–Ir(s)": [1.87]}, "own_bonds_Å": {"C1–H2": 1.23, "C1–C3": 1.53, "C3–H4": 1.1, "C3–H5": 1.1, "C3–O6": 1.43, "O6–H7": 0.98}, "bader_charge_e": -0.21, "bader_charges_e": {"C1": -0.33, "H2": -0.01, "C3": 0.52, "H4": 0.06, "H5": 0.04, "O6": -1.03, "H7": 0.55}, "work_function_eV": {"clean": 5.75, "with_it": 5.15}, "d_band_centre_of_the_bonded_atoms_when_clean_eV": -2.13, "largest_move_of_a_slab_atom_Å": 0.08, "wavenumbers_cm-1": "66i 104 174 184 405 443 472 558 685 899 913 964 1145 1266 1330 1337 1415 1830 2917 2986 3494", "structure_Å": "C1 0.00 0.00 1.45; H2 -1.01 -0.61 1.80; C3 0.62 0.37 2.80; H4 1.00 -0.53 3.30; H5 -0.16 0.83 3.45; O6 1.73 1.26 2.65; H7 1.38 2.14 2.42; Ir(s) -1.61 -0.93 0.06; Ir(s) 1.17 -0.95 0.06; Ir(s) -0.26 1.48 0.06"}}, "run_times": ["a search for a fragment's poses with the learned potential PET-MAD (103 atoms): 710 s on 16 vCPUs (AMD EPYC).", "a search for a step's saddles with the learned potential PET-MAD (103 atoms): 1,721 s on 16 vCPUs (AMD EPYC).", "rev-vdW-DF2 search for a saddle and its ends in our DFT code, with the learned potential PET-MAD choosing the steps, 2 runs (103 atoms): 318 to 1,351 s each on 16 vCPUs (AMD EPYC).", "rev-vdW-DF2 relaxation of a slab in our DFT code (96 atoms): 58 s on 16 vCPUs (AMD EPYC).", "rev-vdW-DF2 single point on a slab in our DFT code, with a search for lower electronic states, 3 runs (96 to 103 atoms): 30 to 645 s each on 16 vCPUs (AMD EPYC).", "r²SCAN+rVV10 single point on a slab in our DFT code, with a search for lower electronic states, 2 runs (96 to 103 atoms): 206 to 412 s each on 16 vCPUs (AMD EPYC).", "optB88-vdW single point on a slab in our DFT code, with a search for lower electronic states, 2 runs (96 to 103 atoms): 52 to 140 s each on 16 vCPUs (AMD EPYC).", "RPBE single point on a slab in our DFT code, with a search for lower electronic states, 2 runs (96 to 103 atoms): 39 to 105 s each on 16 vCPUs (AMD EPYC).", "searches for saddles and their ends with a learned potential, and not DFT (103 atoms): 13 s on one shared H100.", "rev-vdW-DF2 force constants of an adsorbate by finite differences in our DFT code, 2 runs (103 atoms): 705 to 778 s each on 16 vCPUs (AMD EPYC)."]}